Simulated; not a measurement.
{"material": "amorphous Mg₀.₉Zn₀.₁O₁ on 4H-SiC", "family": "amorphous insulators on GaN and silicon carbide", "design": {"channel": "4H-SiC", "host": "Mg", "guest": "Zn", "share": 0.1, "nitrogen": 0}, "what": "one cell of amorphous Mg₀.₉Zn₀.₁O₁", "formula": "Mg60Zn7O67", "method": "Quenched from the melt with the learned potential PET-MAD, which also gave the vibrations, and relaxed with its cell in r²SCAN (our DFT code). The gap with vibrations is from one snapshot, so its difference from the gap at rest is noisy. A gap is at Γ. It passes over one filled level for every 20 anions, and up to as many empty ones that are spread over fewer than ten atoms. The optical permittivity is from r²SCAN in VASP.", "check_against_measurements": {"summary": "Barriers for holes were compared with 18 photoemission values from three groups, mostly of simple oxides on GaN. A change of insulator within one group's values was 0.63 eV off, against 1.03 eV for predicting no change, but among the metal oxides alone it was hardly better than predicting no change. Barriers for electrons failed the same check (1.6 eV off, no better than no change), and oxynitrides, the interface's own dipole and the other properties are unchecked.", "properties": {"barrier for holes": {"bar": "missed, with an error in a change of 0.63 eV, where 0.5 was allowed and predicting no change gives 1.03", "least_change_taken_as_resolved": "0.65 eV"}}, "failed": {"barrier for electrons": "an error in a change of 1.63 eV, against a bar of 0.50 and 1.60 for predicting no change"}}, "known_limit": "Against 12 measured cases on GaN and SiC, ten of this method's conduction edges were within about 0.8 eV, as often high as low. MgO's was about 3 eV too low, and that of an oxide of Al and Ti 1.5 eV too high. So a change in the barrier for electrons between insulators was no better than predicting none.", "caveats": ["By our own rule, a cell is partly crystallised if its cations' strongest Bragg peak is over half a perfect crystal's. Glassy ones have 0.15 to 0.4 of it, and some lie between.", "The hybrid's gaps of these glasses can miss those of real films by about 2 eV either way. Silica's is 9.9 eV against a measured 8.9 (Afanas'ev and Stesmans, 2000), and MgO's barriers on GaN are 2.3 eV for holes and 0.1 for electrons, against a measured 1.2 and 2.8 (Supardan and colleagues, 2019)."], "quench_ps": 14.4, "partly_crystallised": true, "density_g_cm3": 3.27, "optical_permittivity_zz": 3.003, "gap_ev": {"r2scan": 3.013, "hse06": 4.016, "dielectric_dependent_pbe0": 5.534, "dielectric_dependent_pbe0_with_vibrations": 5.298}, "cations": {"Mg": {"anions_around": 4.783, "median_bond_angstrom": 2.045}, "Zn": {"anions_around": 4.0, "median_bond_angstrom": 2.004}}, "largest_force_left_ev_angstrom": 0.041, "structure_from_learned_potential": {"lattice_angstrom": [[11.509, 0.0, 0.0], [0.0, 11.509, 0.0], [0.0, 0.0, 11.509]], "sites_fractional": [["Mg", 0.4457, 0.1769, 0.7426], ["O", 0.7464, 0.1572, 0.899], ["Zn", 0.8256, 0.2422, 0.2954], ["Mg", 0.2271, 0.2182, 0.1318], ["Mg", 0.1952, 0.4058, 0.2666], ["Zn", 0.3562, 0.9719, 0.556], ["O", 0.1449, 0.1312, 0.9907], ["O", 0.3881, 0.64, 0.5593], ["O", 0.7909, 0.7167, 0.8912], ["O", 0.1156, 0.6721, 0.6928], ["Mg", 0.5081, 0.9656, 0.0898], ["O", 0.9965, 0.4801, 0.5752], ["Mg", 0.4545, 0.4275, 0.1039], ["Mg", 0.0105, 0.2071, 0.0832], ["Mg", 0.414, 0.6582, 0.9356], ["O", 0.0906, 0.126, 0.2187], ["Mg", 0.6115, 0.4725, 0.6179], ["Mg", 0.6984, 0.731, 0.748], ["Mg", 0.7322, 0.0949, 0.0619], ["O", 0.4801, 0.8046, 0.0207], ["Mg", 0.4852, 0.189, 0.9794], ["Mg", 0.1303, 0.9033, 0.4797], ["O", 0.004, 0.9812, 0.5721], ["O", 0.8924, 0.5205, 0.0579], ["Mg", 0.004, 0.4412, 0.9511], ["Mg", 0.8985, 0.9871, 0.4334], ["O", 0.3838, 0.2731, 0.0808], ["Mg", 0.0831, 0.0244, 0.8409], ["Mg", 0.4301, 0.1798, 0.2155], ["O", 0.228, 0.409, 0.647], ["Mg", 0.2891, 0.1562, 0.4233], ["O", 0.5082, 0.9052, 0.5057], ["O", 0.4741, 0.1103, 0.364], ["O", 0.9025, 0.9787, 0.8286], ["O", 0.7188, 0.9275, 0.0189], ["Mg", 0.4743, 0.6402, 0.7123], ["O", 0.6792, 0.2215, 0.3907], ["Mg", 0.5581, 0.4473, 0.8629], ["O", 0.6395, 0.7228, 0.3939], ["O", 0.7505, 0.466, 0.5133], ["O", 0.7088, 0.4258, 0.7605], ["Mg", 0.3671, 0.4703, 0.5614], ["O", 0.6744, 0.4337, 0.0043], ["O", 0.6216, 0.6511, 0.6209], ["O", 0.0108, 0.7412, 0.9393], ["O", 0.4411, 0.0322, 0.9263], ["O", 0.3032, 0.2396, 0.8041], ["O", 0.9064, 0.8291, 0.1391], ["Mg", 0.7798, 0.5394, 0.8977], ["Mg", 0.999, 0.661, 0.5525], ["Mg", 0.8562, 0.4216, 0.6676], ["O", 0.3542, 0.0312, 0.1647], ["O", 0.3158, 0.5022, 0.1905], ["Mg", 0.8795, 0.8486, 0.9651], ["Mg", 0.7249, 0.9914, 0.8596], ["Mg", 0.7391, 0.8451, 0.1815], ["Zn", 0.4108, 0.4339, 0.3313], ["Mg", 0.9776, 0.4606, 0.1994], ["Mg", 0.9004, 0.475, 0.4227], ["Mg", 0.9643, 0.6729, 0.0879], ["O", 0.0404, 0.389, 0.3484], ["Zn", 0.509, 0.7289, 0.4992], ["O", 0.5387, 0.2721, 0.8467], ["Mg", 0.6424, 0.7372, 0.9866], ["O", 0.8958, 0.6504, 0.4146], ["O", 0.142, 0.2219, 0.5045], ["O", 0.1932, 0.8831, 0.1162], ["Mg", 0.7163, 0.5122, 0.1552], ["Mg", 0.2372, 0.7014, 0.5603], ["O", 0.6234, 0.894, 0.7682], ["O", 0.3768, 0.7498, 0.2855], ["O", 0.1295, 0.7236, 0.4374], ["Mg", 0.1549, 0.7932, 0.9863], ["Mg", 0.4687, 0.8805, 0.8577], ["O", 0.2435, 0.8665, 0.6066], ["Mg", 0.7502, 0.6494, 0.5027], ["Mg", 0.2247, 0.2295, 0.6556], ["O", 0.7588, 0.9731, 0.5439], ["O", 0.9076, 0.1627, 0.4328], ["O", 0.9348, 0.5107, 0.8066], ["O", 0.5827, 0.1286, 0.1265], ["O", 0.4618, 0.469, 0.7105], ["O", 0.0263, 0.9185, 0.3355], ["Mg", 0.0046, 0.7424, 0.3167], ["Mg", 0.6557, 0.3975, 0.3769], ["O", 0.069, 0.6161, 0.2135], ["Mg", 0.9356, 0.99, 0.2091], ["O", 0.8632, 0.7388, 0.6539], ["Mg", 0.6311, 0.0841, 0.2887], ["Mg", 0.2731, 0.0064, 0.0042], ["O", 0.2623, 0.9881, 0.3993], ["Mg", 0.681, 0.2518, 0.7597], ["Mg", 0.3289, 0.409, 0.8069], ["Mg", 0.9531, 0.6821, 0.7946], ["Zn", 0.7797, 0.3141, 0.9783], ["Mg", 0.6086, 0.9789, 0.6232], ["O", 0.3808, 0.7517, 0.7939], ["O", 0.1057, 0.3608, 0.115], ["Mg", 0.5457, 0.7189, 0.2499], ["Mg", 0.8833, 0.9091, 0.661], ["O", 0.2627, 0.6709, 0.0119], ["Mg", 0.5187, 0.211, 0.493], ["Mg", 0.2253, 0.8004, 0.758], ["Mg", 0.2365, 0.6342, 0.3081], ["O", 0.9413, 0.2827, 0.9426], ["O", 0.2616, 0.4884, 0.4139], ["O", 0.5043, 0.3865, 0.4803], ["Zn", 0.0536, 0.2155, 0.3544], ["Mg", 0.0028, 0.1546, 0.5882], ["Mg", 0.243, 0.5032, 0.0309], ["O", 0.1975, 0.9133, 0.8746], ["Mg", 0.1327, 0.4039, 0.4995], ["O", 0.8614, 0.1502, 0.1523], ["O", 0.7792, 0.9708, 0.3027], ["O", 0.5798, 0.6335, 0.8627], ["O", 0.405, 0.4849, 0.95], ["O", 0.8132, 0.4143, 0.2741], ["Mg", 0.76, 0.1626, 0.5346], ["O", 0.1623, 0.4353, 0.8838], ["O", 0.6044, 0.1518, 0.6363], ["O", 0.8453, 0.2348, 0.6675], ["Mg", 0.9055, 0.1732, 0.8153], ["O", 0.5711, 0.9049, 0.2475], ["O", 0.2933, 0.2658, 0.2937], ["Mg", 0.4148, 0.9424, 0.3223], ["Mg", 0.1801, 0.9814, 0.2486], ["Mg", 0.6626, 0.8892, 0.4077], ["O", 0.367, 0.1452, 0.5848], ["O", 0.072, 0.1696, 0.7494], ["Mg", 0.1, 0.4991, 0.7265], ["Mg", 0.1555, 0.2578, 0.8794], ["O", 0.56, 0.4567, 0.2414], ["O", 0.6768, 0.6839, 0.1436], ["Zn", 0.328, 0.777, 0.1284]]}, "structure_after_r2scan": {"lattice_angstrom": [[11.513, -0.032, 0.137], [-0.032, 11.123, -0.144], [0.137, -0.144, 11.851]], "sites_fractional": [["Mg", 0.456, 0.2419, 0.7069], ["O", 0.7564, 0.1601, 0.8975], ["Zn", 0.8271, 0.2388, 0.2938], ["Mg", 0.2289, 0.2086, 0.1382], ["Mg", 0.1988, 0.4069, 0.2691], ["Zn", 0.359, 0.9794, 0.5515], ["O", 0.1461, 0.1283, 0.9889], ["O", 0.3879, 0.6397, 0.5727], ["O", 0.7871, 0.7232, 0.8839], ["O", 0.1128, 0.6755, 0.6939], ["Mg", 0.5026, 0.9708, 0.0887], ["O", 0.9959, 0.4779, 0.5757], ["Mg", 0.4583, 0.4245, 0.1017], ["Mg", 0.0145, 0.2087, 0.0825], ["Mg", 0.4149, 0.6535, 0.9388], ["O", 0.0875, 0.1219, 0.2172], ["Mg", 0.6128, 0.4635, 0.6127], ["Mg", 0.6958, 0.7367, 0.7461], ["Mg", 0.7272, 0.1047, 0.0594], ["O", 0.4803, 0.7997, 0.022], ["Mg", 0.4196, 0.1952, 0.9322], ["Mg", 0.1322, 0.9074, 0.4832], ["O", 0.0007, 0.9799, 0.5688], ["O", 0.8977, 0.5169, 0.0724], ["Mg", 0.9986, 0.4614, 0.9459], ["Mg", 0.8968, 0.9852, 0.4347], ["O", 0.3786, 0.2691, 0.0766], ["Mg", 0.0856, 0.0218, 0.8443], ["Mg", 0.4352, 0.18, 0.2079], ["O", 0.2257, 0.4112, 0.6474], ["Mg", 0.2963, 0.1608, 0.4195], ["O", 0.5123, 0.9102, 0.513], ["O", 0.4708, 0.111, 0.3586], ["O", 0.9074, 0.9735, 0.8274], ["O", 0.7154, 0.928, 0.0177], ["Mg", 0.4757, 0.6318, 0.7163], ["O", 0.6814, 0.2215, 0.3881], ["Mg", 0.5566, 0.4363, 0.8629], ["O", 0.6358, 0.7142, 0.3986], ["O", 0.7534, 0.4595, 0.5133], ["O", 0.7045, 0.4241, 0.7518], ["Mg", 0.3664, 0.4666, 0.5563], ["O", 0.6812, 0.4368, 0.9956], ["O", 0.6204, 0.6485, 0.624], ["O", 0.0059, 0.7207, 0.9471], ["O", 0.4221, 0.0225, 0.9438], ["O", 0.3076, 0.2446, 0.8053], ["O", 0.903, 0.8391, 0.1338], ["Mg", 0.7613, 0.5423, 0.8759], ["Mg", 0.9969, 0.6632, 0.5589], ["Mg", 0.8546, 0.4204, 0.6632], ["O", 0.3439, 0.029, 0.1712], ["O", 0.3213, 0.5045, 0.1936], ["Mg", 0.8806, 0.8453, 0.9691], ["Mg", 0.7307, 0.9874, 0.8642], ["Mg", 0.7361, 0.8524, 0.1798], ["Zn", 0.4138, 0.4367, 0.3271], ["Mg", 0.9834, 0.4584, 0.2037], ["Mg", 0.9031, 0.4717, 0.4238], ["Mg", 0.9664, 0.6769, 0.1026], ["O", 0.0449, 0.3889, 0.3499], ["Zn", 0.5102, 0.7283, 0.5092], ["O", 0.5427, 0.2597, 0.8426], ["Mg", 0.6427, 0.7385, 0.9896], ["O", 0.897, 0.6523, 0.4246], ["O", 0.1435, 0.2204, 0.5049], ["O", 0.186, 0.8707, 0.1171], ["Mg", 0.7267, 0.5116, 0.1483], ["Mg", 0.237, 0.7012, 0.5617], ["O", 0.6212, 0.9038, 0.7689], ["O", 0.3751, 0.7533, 0.2834], ["O", 0.1311, 0.724, 0.445], ["Mg", 0.1532, 0.7767, 0.9847], ["Mg", 0.4677, 0.8807, 0.8619], ["O", 0.2455, 0.8742, 0.6107], ["Mg", 0.7492, 0.6487, 0.5067], ["Mg", 0.2237, 0.226, 0.6572], ["O", 0.7579, 0.9744, 0.5465], ["O", 0.9092, 0.1665, 0.4331], ["O", 0.9268, 0.5093, 0.8029], ["O", 0.5859, 0.125, 0.1396], ["O", 0.4598, 0.4458, 0.705], ["O", 0.0268, 0.9172, 0.338], ["Mg", 0.0084, 0.7391, 0.3316], ["Mg", 0.659, 0.4032, 0.3698], ["O", 0.0713, 0.6189, 0.2226], ["Mg", 0.9384, 0.9935, 0.2138], ["O", 0.8601, 0.7374, 0.6569], ["Mg", 0.6305, 0.0797, 0.2888], ["Mg", 0.2635, 0.9926, 0.0128], ["O", 0.2626, 0.9869, 0.4006], ["Mg", 0.6882, 0.2454, 0.7622], ["Mg", 0.3155, 0.4233, 0.8056], ["Mg", 0.9484, 0.6874, 0.7965], ["Zn", 0.7956, 0.3206, 0.9772], ["Mg", 0.6081, 0.9907, 0.6277], ["O", 0.3802, 0.7442, 0.8008], ["O", 0.1171, 0.3611, 0.1194], ["Mg", 0.5479, 0.7132, 0.2538], ["Mg", 0.8804, 0.9125, 0.6592], ["O", 0.2637, 0.6581, 0.0151], ["Mg", 0.5254, 0.2134, 0.479], ["Mg", 0.2306, 0.8009, 0.7563], ["Mg", 0.2386, 0.6387, 0.3124], ["O", 0.9565, 0.2854, 0.9411], ["O", 0.2647, 0.492, 0.4165], ["O", 0.5067, 0.3934, 0.4728], ["Zn", 0.0572, 0.2102, 0.3573], ["Mg", 0.0026, 0.1563, 0.5881], ["Mg", 0.2419, 0.4876, 0.0399], ["O", 0.1898, 0.902, 0.88], ["Mg", 0.1341, 0.4043, 0.4989], ["O", 0.8618, 0.154, 0.1478], ["O", 0.7801, 0.9712, 0.3088], ["O", 0.5819, 0.6268, 0.8603], ["O", 0.4054, 0.4746, 0.9478], ["O", 0.8167, 0.4171, 0.277], ["Mg", 0.7624, 0.1727, 0.53], ["O", 0.1577, 0.4423, 0.882], ["O", 0.6082, 0.1731, 0.6232], ["O", 0.8516, 0.23, 0.6687], ["Mg", 0.9122, 0.1736, 0.814], ["O", 0.572, 0.9006, 0.2511], ["O", 0.2972, 0.2673, 0.2922], ["Mg", 0.4115, 0.9404, 0.3159], ["Mg", 0.1802, 0.974, 0.251], ["Mg", 0.6608, 0.8882, 0.4106], ["O", 0.3706, 0.1636, 0.576], ["O", 0.0779, 0.1669, 0.7484], ["Mg", 0.0931, 0.4988, 0.7241], ["Mg", 0.1494, 0.2609, 0.8821], ["O", 0.5632, 0.4562, 0.2361], ["O", 0.6784, 0.6846, 0.1418], ["Zn", 0.3261, 0.7674, 0.1296]]}, "run_times": ["r²SCAN and HSE06 on the channel's crystal in our DFT code (8 atoms): 8 s on 16 vCPUs (Intel Xeon).", "melt, quench and vibrations of the glass with PET-MAD, 6 runs (134 atoms): 2,278 to 2,480 s each on 4 vCPUs (AMD EPYC).", "r²SCAN relaxation of the glass in our DFT code, 6 runs (134 atoms): 249 to 712 s each on 16 vCPUs (Intel Xeon).", "levels of the glass in our DFT code, once with HSE06 and twice with dielectric-dependent PBE0, 6 runs (134 atoms): 522 to 969 s each on 16 vCPUs (Intel Xeon).", "melt and quench of the insulator on the channel with PET-MAD, 10 runs (304 atoms): 1,265 to 2,279 s each on 16 vCPUs (AMD EPYC).", "r²SCAN relaxation of the stack in our DFT code, 10 runs (400 atoms): 191 to 521 s each on 16 vCPUs (Intel Xeon)."]}